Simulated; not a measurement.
{"formula": "LaScPt2", "space_group": "Amm2", "property": "relaxed structure and formation energy", "method": {"name": "r²SCAN", "program": "our DFT code", "known_error": "On alloys and other crystals with few anions or none in our tests, it missed measured formation enthalpies by 0.05 eV per atom and volumes by 1.5% on average. Its competing phases and elements may have used any of our builds. Put on one zero, their energies agreed within 0.13 meV per atom in nine of ten, but about one magnetic run in fifty ended in another state."}, "notes": ["A learned potential took the relaxation's first steps, and DFT finished it. No distortion of lower symmetry was looked for, except any that an order of spins or orbitals brings, so the crystal may be unstable against one.", "The values with spin–orbit coupling rest on a further run, with no atom moved. All the others leave it out. In our tests on six compounds, our DFT code and VASP differed by 0.01 eV per atom on average in the coupling's effect on the formation energy.", "The hull is built from a list of measured and predicted phases of these elements, in the same method. Most of those were relaxed by a learned potential and then loosely by DFT, which in a few left the potential's cell as it was.", "In our tests the cohesive energies of 22 transition metals missed by 0.4 eV per atom on average, and a compound carries its elements' errors in proportion.", "The states at the Fermi level are averaged over about 0.1 eV.", "A label such as Pt1 counts that element's sites, in the structure's order.", "The formation energy is relative to double hcp La, hcp Sc (ferromagnetic in r²SCAN, unlike the real metal; the moments lower that metal by about 40 meV per Sc atom) and fcc Pt.", "Our list of phases has no other structure of this formula, so none was compared."], "values": {"formation_energy_eV_per_atom": -1.196, "energy_above_hull_meV_per_atom": 101, "cohesive_energy_eV_per_atom": 6.03, "band_gap_eV": 0.0, "states_at_fermi_level_per_eV_per_atom": 0.63, "unenhanced_sommerfeld_coefficient_mJ_per_K2_per_mol_of_atoms": 1.49, "density_g_per_cm3": 10.84, "volume_Å3_per_atom": 21.99, "magnetic_order": "none", "formation_energy_with_spin_orbit_eV_per_atom": -1.163, "band_gap_with_spin_orbit_eV": 0.0, "states_at_fermi_level_with_spin_orbit_per_eV_per_atom": 0.59, "dimensions_of_bonding": 3, "is_polar": true, "nearest_neighbours_Å": {"La–Pt": 2.81, "Pt–Pt": 2.9, "Sc–Pt": 2.95}, "neighbours": {"La": "7 Pt (1 at 2.81, 4 at 2.98 and 2 at 3.07 Å), 6 Sc (2 at 3.66 and 4 at 3.75 Å) and 2 La at 3.73 Å", "Sc": "7 Pt (6 at 2.95 and 1 at 2.97 Å), 6 La (2 at 3.66 and 4 at 3.75 Å) and 2 Sc at 3.73 Å", "Pt1": "3 La (1 at 2.81 and 2 at 3.07 Å), 2 Pt at 2.90 Å and 4 Sc at 2.95 Å", "Pt2": "2 Pt at 2.90 Å, 3 Sc (2 at 2.95 and 1 at 2.97 Å) and 4 La at 2.98 Å"}, "lowest_mixture_of_other_formulas": [{"formula": "LaPt", "space_group": "Cmcm", "share_of_atoms": 0.5, "formation_energy_eV_per_atom": -1.273, "structure_is_from": "the Materials Project"}, {"formula": "ScPt", "space_group": "Cmcm", "share_of_atoms": 0.5, "formation_energy_eV_per_atom": -1.32, "structure_is_from": "OQMD"}], "energy_above_that_mixture_meV_per_atom": 101}, "structure": {"cell": {"a": 4.492, "b": 3.726, "c": 10.512}, "sites": [["La", "2a", 0, 0, 0], ["Sc", "2b", 0.5, 0, 0.2754], ["Pt", "2a", 0, 0, 0.7324], ["Pt", "2b", 0.5, 0, 0.558]], "relaxed_in": "r²SCAN", "before_relaxation": {"source": "a calculated one from the Alexandria database", "space_group": "Amm2", "cell": {"a": 4.487, "b": 3.753, "c": 10.565}, "sites": [["La", "2a", 0, 0, 0], ["Sc", "2b", 0.5, 0, 0.276], ["Pt", "2a", 0, 0, 0.7321], ["Pt", "2b", 0.5, 0, 0.5559]]}}, "notes_on_the_results": {"notes": ["The ScPt in the mixture lies 15 meV per atom below a measured form, which is in space group Pm-3m (COD 1523662).", "No lower state came from starting with parallel or opposed spins."]}, "run_times": {"relaxation_and_ground_state": ["The learned potential PET-MAD, first guess at the structure, which DFT may not use (4 atoms): 10 s on 4 vCPUs (AMD EPYC).", "Our DFT code, r²SCAN single point, 11 runs: from 8 s (4 atoms, 384 k-points, light settings) to 86 s (8 atoms, 192 k-points, spin-polarised, light settings) on 4 vCPUs (Intel Xeon), summing to 5.8 min.", "Our DFT code, r²SCAN relaxation (4 atoms, 420 k-points, 6 steps): 23 s on 4 vCPUs (Intel Xeon).", "Our DFT code, r²SCAN relaxation (4 atoms, 2,700 k-points, 6 steps): 39 s on 16 vCPUs (Intel Xeon).", "Our DFT code, r²SCAN single point with band energies (4 atoms, 480 k-points, bands at 418 k-points): 19 s on 4 vCPUs (Intel Xeon).", "Our DFT code, r²SCAN single point with density of states (4 atoms, 1,944 k-points): 59 s on 4 vCPUs (Intel Xeon).", "Our DFT code, r²SCAN+SOC single point with density of states (4 atoms, 1,944 k-points): 54 s on 16 vCPUs (Intel Xeon).", "Together these used 55 vCPU-minutes."]}}